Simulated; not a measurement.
{"conductor": "NbAs (TaAs type)", "space_group": "I4_1md (109)", "shape": "a free-standing (112) film whose faces are the two unlike sides of one cut, with the upper ending in Nb", "atoms_in_the_bare_cut's_repeat": "Nb10As10", "cover_on_the_upper_face": "O", "nominal_thickness_nm_at_r²SCAN's_lattice": 1.13, "series": ["The (112) films of NbAs (TaAs type) whose faces are the two unlike sides of one cut, with the upper ending in Nb, with O on the upper face", "Covers on the 1.13 nm (112) film of NbAs (TaAs type) whose faces are the two unlike sides of one cut, with the upper ending in Nb"], "about": "The ballistic conductance counts the channels that are open along the current, with the atoms at rest. It's the most that this perfect periodic structure could pass, with ideal contacts, and isn't a resistivity: a real line conducts far less once it's longer than a mean free path, and roughness can scatter its surface's states most.", "method": "Plane-wave PAW DFT in VASP, in r²SCAN, PBEsol, RPBE and PBEsol+SOC, at 450 eV, with the datasets O, As and Nb_pv, about 13 Å of vacuum and no dipole correction. The structure is r²SCAN's, and in PBEsol and RPBE it's scaled evenly to that method's own bulk volume, without being relaxed again. PBEsol+SOC adds spin–orbit coupling to PBEsol's converged potential, without further self-consistency. The self-consistent run, which gives the work function, has a Gaussian smearing of 0.06 eV, and k-points that span 60 Å or more. In its fixed potential we took the bands and their slopes at 216 k-points in r²SCAN. Our own script then continued each level linearly across its cell of that mesh, found the chemical potential at 300 K, and averaged the number of open channels over the electrons' energies. The bulk's values are calculated likewise, along the same direction, with our tests' finer mesh and shorter step, which may still leave them a few per cent too high. The nominal thickness is that of a layer that holds the conductor's atoms at the bulk's mean volume for an atom. The adsorption energy is over the bare film and half of a molecule of O2, at 0 K and with no zero-point energy, so a negative one binds. 1 fΩ m² is 10⁻¹⁵ Ω m², and one quantum is 77.5 µS.", "structure_found_by": "It's a flat cut through the crystal. It keeps r²SCAN's bulk lattice along its plane, in the shortest repeat. PBEsol relaxed all its atoms, both as cut and from a shaken start with no symmetry. The shaken one ended no lower, to within 7 meV, so r²SCAN then relaxed the other. Longer repeats and other packings weren't searched, so it needn't be the lowest form, and a real film might reconstruct or break up. One O atom in each repeat was then set on the upper face at 6 places in turn, and the whole film was shaken and relaxed in PBEsol. Those ended up to 0.86 eV apart, and r²SCAN relaxed the lowest, in any symmetry that it nearly had and that cost it no energy. Other coverages, other orders and starts beneath the face weren't tried. The cover has one atom in each repeat of the bare film, or 3.2 per nm². It's perfectly ordered, so it changes the bands but scatters nothing. Its atoms lie 4.9 Å apart, in rows that are 6.4 Å apart and run at 0° to [1-10] and 90° to [11-1]. r²SCAN's relaxation has 0.1 eV of smearing, and k-points that span 40 Å or more. With those it also tried a start with parallel moments and one with mixed signs. The cell is 0.027 eV lower with moments, so it was relaxed again with them, and the other methods start from those. Each method's final run also started from larger moments, whose state is taken, with no further relaxation, if it's over 3 meV lower. Another magnetic order may be lower still. The bare film, with which it's compared, is magnetic.", "tests": "Our sums gave free electrons' exact conductance within 1% in one, two and three dimensions, but they can miscount at a node or a small gap, usually upwards, unless the mesh there is very fine. Several metals' bulk conductances are within about 1% of those that a second code, our DFT code, gave by another method, and CoSi's and CuAl2's within 3%. A finer mesh moved most tested bulks' by at most about 1%. In seven films, of Cu, Ru, Mo, NiAl, MoP, CoSi and NbAs, a cutoff of 600 eV, 5 Å more vacuum, denser k-points or a finer mesh for the bands moved r²SCAN's conductance by at most 1.1%, its excess energy by 0.4% and its work function by 0.03 eV (0.7%). ", "lab_check": "The conductance hasn't been checked against measurements. The work functions missed our check, on 24 clean faces of ten elements, in films of 1.5 nm or more, against Derry, Kern and Worth's recommended values (as arXiv:1902.07811 quotes them). On average r²SCAN's were 0.28 eV (5.9%) off, PBEsol's 0.20 eV (4.2%) and RPBE's 0.41 eV (8.7%), mostly too low, where our mark was 5%. Their changes between faces were 38 to 43% off, against a mark of 35%, though about 89% had the right sign.", "doubts": ["Some of these results are doubtful; see the notes after them."], "results": {"r²SCAN": {"ballistic_conductance_along": {"[1-10]": {"in_quanta_of_2e2_over_h_per_nm_of_width": 0.383, "per_area_of_the_cross_section_per_fOhm_m2": 0.0262, "the_bulk's_per_fOhm_m2": 0.0521, "over_the_bulk's": 0.502, "over_the_bare_film's": 0.538, "quanta_with_the_chemical_potential_shifted_by_eV": {"-0.2": 1.72, "-0.1": 1.18, "+0.1": 1.86, "+0.2": 3.12}, "percent_in_the_up_spin": 75, "conductivity_over_the_bulk's_if_all_states_had_one_lifetime": 0.148}, "[11-1]": {"in_quanta_of_2e2_over_h_per_nm_of_width": 0.323, "per_area_of_the_cross_section_per_fOhm_m2": 0.0221, "the_bulk's_per_fOhm_m2": 0.0291, "over_the_bulk's": 0.759, "over_the_bare_film's": 0.305, "quanta_with_the_chemical_potential_shifted_by_eV": {"-0.2": 1.97, "-0.1": 1.15, "+0.1": 1.28, "+0.2": 2.04}, "percent_in_the_up_spin": 74, "conductivity_over_the_bulk's_if_all_states_had_one_lifetime": 0.282}}, "density_of_states_at_the_chemical_potential_per_eV_and_atom_of_the_conductor": 0.0966, "the_bulk's_density_of_states": 0.0445, "mean_of_the_two_faces'_work_functions_eV": 4.58, "adsorption_energy_eV_per_atom": -4.27, "moments_in_the_atoms'_spheres_muB": {"least": -0.03, "most": 0.73, "sum": 1.6}}, "PBEsol": {"lengths_scaled_by": 0.9915, "ballistic_conductance_along": {"[1-10]": {"in_quanta_of_2e2_over_h_per_nm_of_width": 1.73, "per_area_of_the_cross_section_per_fOhm_m2": 0.12, "the_bulk's_per_fOhm_m2": 0.0565, "over_the_bulk's": 2.12, "over_the_bare_film's": 0.487, "quanta_with_the_chemical_potential_shifted_by_eV": {"-0.2": 1.15, "-0.1": 1.46, "+0.1": 2.05, "+0.2": 2.93}, "conductivity_over_the_bulk's_if_all_states_had_one_lifetime": 0.623}, "[11-1]": {"in_quanta_of_2e2_over_h_per_nm_of_width": 2.62, "per_area_of_the_cross_section_per_fOhm_m2": 0.18, "the_bulk's_per_fOhm_m2": 0.0316, "over_the_bulk's": 5.71, "over_the_bare_film's": 0.926, "quanta_with_the_chemical_potential_shifted_by_eV": {"-0.2": 1.22, "-0.1": 2.25, "+0.1": 2.18, "+0.2": 2.77}, "conductivity_over_the_bulk's_if_all_states_had_one_lifetime": 3.2}}, "density_of_states_at_the_chemical_potential_per_eV_and_atom_of_the_conductor": 0.493, "the_bulk's_density_of_states": 0.0483, "mean_of_the_two_faces'_work_functions_eV": 4.58, "adsorption_energy_eV_per_atom": -4.36, "moments_in_the_atoms'_spheres_muB": "none"}, "RPBE": {"lengths_scaled_by": 1.0074, "ballistic_conductance_along": {"[1-10]": {"in_quanta_of_2e2_over_h_per_nm_of_width": 1.69, "per_area_of_the_cross_section_per_fOhm_m2": 0.115, "the_bulk's_per_fOhm_m2": 0.0556, "over_the_bulk's": 2.07, "over_the_bare_film's": 0.866, "quanta_with_the_chemical_potential_shifted_by_eV": {"-0.2": 1.15, "-0.1": 1.32, "+0.1": 2.03, "+0.2": 2.83}, "conductivity_over_the_bulk's_if_all_states_had_one_lifetime": 0.593}, "[11-1]": {"in_quanta_of_2e2_over_h_per_nm_of_width": 2.57, "per_area_of_the_cross_section_per_fOhm_m2": 0.174, "the_bulk's_per_fOhm_m2": 0.0312, "over_the_bulk's": 5.59, "over_the_bare_film's": 0.774, "quanta_with_the_chemical_potential_shifted_by_eV": {"-0.2": 1.27, "-0.1": 2.13, "+0.1": 2.15, "+0.2": 2.63}, "conductivity_over_the_bulk's_if_all_states_had_one_lifetime": 3.11}}, "density_of_states_at_the_chemical_potential_per_eV_and_atom_of_the_conductor": 0.526, "the_bulk's_density_of_states": 0.0529, "mean_of_the_two_faces'_work_functions_eV": 4.39, "adsorption_energy_eV_per_atom": -3.95, "moments_in_the_atoms'_spheres_muB": "none"}, "PBEsol+SOC": {"lengths_scaled_by": 0.9915, "ballistic_conductance_along": {"[1-10]": {"in_quanta_of_2e2_over_h_per_nm_of_width": 1.76, "per_area_of_the_cross_section_per_fOhm_m2": 0.121, "the_bulk's_per_fOhm_m2": 0.0474, "over_the_bulk's": 2.56, "quanta_with_the_chemical_potential_shifted_by_eV": {"-0.2": 1.16, "-0.1": 1.46, "+0.1": 2.07, "+0.2": 2.93}, "conductivity_over_the_bulk's_if_all_states_had_one_lifetime": 0.821}, "[11-1]": {"in_quanta_of_2e2_over_h_per_nm_of_width": 2.59, "per_area_of_the_cross_section_per_fOhm_m2": 0.178, "the_bulk's_per_fOhm_m2": 0.0274, "over_the_bulk's": 6.5, "quanta_with_the_chemical_potential_shifted_by_eV": {"-0.2": 1.22, "-0.1": 2.25, "+0.1": 2.1, "+0.2": 2.69}, "conductivity_over_the_bulk's_if_all_states_had_one_lifetime": 4.02}}, "density_of_states_at_the_chemical_potential_per_eV_and_atom_of_the_conductor": 0.494, "the_bulk's_density_of_states": 0.0473}}, "agreement_on_the_conductance_per_area": {"[1-10]": {"range_across_methods_as_percent_of_their_mean": 100, "it_is": "above the bulk's in some methods, and below it in others"}, "[11-1]": {"range_across_methods_as_percent_of_their_mean": 114, "it_is": "above the bulk's in some methods, and below it in others"}}, "inside_the_film": {"about": "In r²SCAN. The shares of the conductance along [1-10] weigh each state by its projections on the atoms' spheres, which favour d orbitals.", "layers": 10, "spacings_of_the_top_layers_in_the_bulk_and_here_A": [[0.372, 0.247], [1.893, 1.965], [0.372, 0.394]], "the_cover": {"atoms_per_nm2": 3.2, "height_over_the_conductor's_highest_atom_A": 1.22, "bonds_within_1.25_times_its_shortest_A": {"Nb": [1.93, 2.02]}, "percent_of_the_conductance": 1.1}, "percent_of_the_conductance_by_layer_from_the_top": [["Nb2", 23.3], ["As2", 2.4], ["Nb2", 14.7], ["As2", 1.5], ["Nb2", 11.0], ["As2", 1.7], ["Nb2", 13.7], ["As2", 1.6], ["Nb2", 26.5], ["As2", 2.7]]}, "structure_in_r²SCAN": {"repeat_A": [[4.9062, 0.0, 0.0], [0.0, 6.3826, 0.0]], "currents'_directions": {"[1-10]": [1.0, 0.0, 0.0], "[11-1]": [0.0, -1.0, 0.0]}, "atoms_A": [["As", 3.911, 0.3, 7.386], ["As", 2.462, 3.491, 7.381], ["Nb", 1.424, 5.799, 7.99], ["Nb", 0.039, 2.612, 7.992], ["As", 1.337, 1.284, 9.792], ["As", 0.139, 4.474, 9.803], ["Nb", 3.796, 0.377, 10.095], ["Nb", 2.587, 3.563, 10.092], ["As", 3.794, 2.203, 12.043], ["As", 2.583, 5.395, 12.028], ["Nb", 1.336, 1.298, 12.406], ["Nb", 0.138, 4.483, 12.419], ["As", 1.361, 3.113, 14.293], ["As", 0.124, -0.066, 14.29], ["Nb", 3.812, 2.257, 14.706], ["Nb", 2.596, 5.397, 14.665], ["As", 3.621, 4.107, 16.787], ["As", 2.594, 0.827, 16.515], ["Nb", 1.089, 2.947, 16.912], ["Nb", 0.106, 0.102, 16.885], ["O", 0.311, 1.669, 18.136]], "their_moments_muB": [-0.03, -0.03, 0.72, 0.72, -0.02, -0.02, 0.02, 0.0, 0.0, 0.0, 0.04, 0.03, 0.0, 0.0, 0.01, 0.03, 0.0, 0.0, 0.04, 0.04, 0.0]}, "notes_on_the_results": {"doubts": ["It has moments in r²SCAN, unlike the bulk in these runs. r²SCAN tends to overestimate a metal's moments, so they may be too large or spurious.", "The methods differ by over half on the largest moment, which is part of their spread.", "In r²SCAN the conductance changes by over half within 0.1 eV of the chemical potential, so a small error in the levels would move it much."]}, "run_times": ["r²SCAN relaxation of a bulk crystal, in VASP, 2 runs (4 atoms): 49 to 277 s each on 16 vCPUs (AMD EPYC).", "r²SCAN bands of a bulk crystal, in VASP (4 atoms): 8,225 s on 32 vCPUs (AMD EPYC).", "PBEsol relaxation of a bulk crystal, in VASP, 2 runs (4 atoms): 22 to 97 s each on 16 vCPUs (AMD EPYC, Intel Xeon).", "PBEsol bands of a bulk crystal, in VASP (4 atoms): 2,937 s on 32 vCPUs (AMD EPYC).", "RPBE relaxation of a bulk crystal, in VASP, 2 runs (4 atoms): 27 to 112 s each on 16 vCPUs (AMD EPYC, Intel Xeon).", "RPBE bands of a bulk crystal, in VASP (4 atoms): 5,113 s on 32 vCPUs (AMD EPYC).", "PBEsol bands with spin–orbit coupling of a bulk crystal, in VASP (4 atoms): 16,429 s on 32 vCPUs (AMD EPYC).", "PBEsol relaxation of a film, in VASP, 9 runs (20 to 21 atoms): 444 to 4,030 s each on 32 vCPUs (AMD EPYC, Intel Xeon).", "r²SCAN relaxation of a film, in VASP, 4 runs (20 to 21 atoms): 1,116 to 9,149 s each on 32 vCPUs (AMD EPYC, Intel Xeon).", "r²SCAN single point of a film, in VASP, 7 runs (20 to 21 atoms): 749 to 5,060 s each on 32 vCPUs (AMD EPYC, Intel Xeon).", "r²SCAN bands of a film, in VASP, 2 runs (20 to 21 atoms): 4,974 to 13,317 s each on 32 vCPUs (AMD EPYC, Intel Xeon).", "r²SCAN single point of a bulk crystal, in VASP (4 atoms): 578 s on 16 vCPUs (AMD EPYC).", "PBEsol bands of a film, in VASP, 2 runs (20 to 21 atoms): 2,350 to 5,372 s each on 32 vCPUs (AMD EPYC).", "PBEsol single point of a film, in VASP, 3 runs (20 to 21 atoms): 750 to 1,728 s each on 32 vCPUs (AMD EPYC, Intel Xeon).", "PBEsol single point of a bulk crystal, in VASP (4 atoms): 184 s on 16 vCPUs (AMD EPYC).", "RPBE bands of a film, in VASP, 2 runs (20 to 21 atoms): 2,431 to 5,952 s each on 32 vCPUs (AMD EPYC, Intel Xeon).", "RPBE single point of a film, in VASP, 3 runs (20 to 21 atoms): 1,081 to 1,838 s each on 32 vCPUs (AMD EPYC, Intel Xeon).", "RPBE single point of a bulk crystal, in VASP (4 atoms): 265 s on 16 vCPUs (AMD EPYC).", "PBEsol relaxation of a film, in VASP, which ended unfinished, 3 runs (21 atoms): 2,496 to 5,674 s each on 32 vCPUs (AMD EPYC).", "r²SCAN relaxation of a molecule, in VASP, 2 runs (2 atoms): 24 to 63 s each on 16 vCPUs (AMD EPYC).", "r²SCAN single point of a molecule, in VASP (2 atoms): 34 s on 16 vCPUs (AMD EPYC).", "PBEsol relaxation of a molecule, in VASP, 2 runs (2 atoms): 14 to 30 s each on 16 vCPUs (AMD EPYC).", "PBEsol single point of a molecule, in VASP (2 atoms): 14 s on 16 vCPUs (AMD EPYC).", "RPBE relaxation of a molecule, in VASP, 2 runs (2 atoms): 17 to 28 s each on 16 vCPUs (AMD EPYC).", "RPBE single point of a molecule, in VASP (2 atoms): 13 s on 16 vCPUs (AMD EPYC).", "PBEsol bands with spin–orbit coupling of a film, in VASP (21 atoms): 17,204 s on 32 vCPUs (AMD EPYC)."]}